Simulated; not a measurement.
{"formula": "Na3Sm2DySe6", "space_group": "C2/m", "property": "effective masses", "method": {"name": "r²SCAN+rVV10 without spin–orbit coupling or phonons, as the bare bands' conductivity masses, averaged over each edge's carriers at 300 K", "program": "Our DFT code and BoltzTraP2 26.3.1", "known_error": "We have no test with 4f electrons in the core, and in our tests against HSE06 with spin–orbit coupling, r²SCAN's mean masses were 8% off for the electrons of 12 semiconductors and 13% off for the holes of nine, which were mostly too light."}, "notes": ["A carrier's mass is the harmonic mean over directions.", "The distance to the next band is the least at one k-point, among the states within 0.1 eV of the edge.", "Real 4f levels, which are left out, can lie within the gap, and then take the place of a band edge.", "Spin–orbit coupling splits a degenerate valence top, and can make the holes' density-of-states mass lighter.", "Coordinates of k are in the reciprocal axes of the conventional cell.", "The remaining notes are on the crystal's structure and ground state.", "Sm and Dy are calculated as trivalent, with their 4f electrons held in the core, so those moments and levels are left out. Their PAW files are pslibrary's, regenerated with an added f projector that was set by agreement with VASP.", "Sm's empty 4f level may really lie below the conduction band, and narrow the gap.", "The gap in r²SCAN+rVV10 is usually too narrow, unless a real 4f level lies inside it."], "structure": {"cell": {"a": 7.207, "b": 12.48, "c": 7.279, "beta": 109.28}, "sites": [["Na", "2a", 0, 0, 0], ["Na", "4g", 0, 0.3326, 0], ["Sm", "4h", 0, 0.1665, 0.5], ["Dy", "2d", 0, 0.5, 0.5], ["Se", "4i", 0.2505, 0, 0.7357], ["Se", "8j", 0.2428, 0.3359, 0.736]], "relaxed_in": "r²SCAN+rVV10", "starting_structure": "a calculated one from the Alexandria database"}, "values": {"electron_mass_mₑ": 0.49, "electron_masses_by_direction_mₑ": {"along b": 0.44, "along a": 0.44, "normal to the ab plane": 0.64}, "electron_density_of_states_mass_mₑ": 1.3, "effective_density_of_conduction_states_at_300_K_per_cm3": 3.5e+19, "conduction_bottom_at": "zone-boundary point k = (0, 1, 0)", "distance_to_the_next_conduction_band_eV": 0.42, "hole_mass_mₑ": 0.91, "hole_masses_by_direction_mₑ": {"along a": 0.74, "along b": 0.75, "normal to the ab plane": 1.6}, "hole_density_of_states_mass_mₑ": 1.7, "effective_density_of_valence_states_at_300_K_per_cm3": 5.5e+19, "valence_top_at": "Γ", "distance_to_the_next_valence_band_eV": 0.0}, "ground_state": {"method": "r²SCAN+rVV10", "program": "our DFT code", "energy_above_hull_meV_per_atom": 1, "magnetic_order_without_4f_moments": "none"}, "notes_on_the_results": {"notes": ["Two bands meet at the valence top, to within 5 meV."]}, "run_times": {"this_property": ["Our DFT code, r²SCAN+rVV10 single point with band energies, 6 runs (12 atoms, 32 k-points): from 13 s (bands at 102 k-points) to 32 s (bands at 320 k-points) on 16 vCPUs (Intel Xeon), summing to 2.5 min.", "BoltzTraP2, band interpolation and Boltzmann transport (12 atoms, 5 bands, 675 irreducible k-points): 33 s on 4 vCPUs (AMD EPYC).", "Together these used 41 vCPU-minutes."]}}